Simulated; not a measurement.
{"formula": "Ta2Te3", "space_group": "C2/m", "property": "relaxed structure and formation energy", "method": {"name": "r²SCAN+rVV10", "program": "dft", "known_error": "On layered crystals in our tests, it missed measured formation enthalpies by 0.08 eV per atom and volumes by 1.9% on average. Its competing phases and elements may have used any of our builds. Put on one zero, their energies agreed within 0.13 meV per atom in nine of ten, but about one magnetic run in fifty ended in another state."}, "notes": ["The values with spin–orbit coupling rest on a further run, with no atom moved. All the others leave it out.", "The hull is built from a list of measured and predicted phases of these elements, in the same method. Most of those were relaxed by a learned potential and then loosely by DFT, which in a few left the potential's cell as it was.", "In our tests the cohesive energies of 22 transition metals missed by 0.4 eV per atom on average, and a compound carries its elements' errors in proportion.", "The states at the Fermi level are averaged over about 0.1 eV.", "A label such as Ta1 counts that element's sites, in the structure's order.", "The formation energy is relative to bcc Ta and trigonal Te."], "caution": "Some of these results are doubtful; see the notes after them.", "values": {"formation_energy_eV_per_atom": -0.417, "energy_above_hull_meV_per_atom": 0, "cohesive_energy_eV_per_atom": 5.26, "band_gap_eV": 0.0, "states_at_fermi_level_per_eV_per_atom": 0.32, "unenhanced_sommerfeld_coefficient_mJ_per_K2_per_mol_of_atoms": 0.75, "density_g_per_cm3": 9.34, "volume_Å3_per_atom": 26.47, "magnetic_order": "none", "formation_energy_with_spin_orbit_eV_per_atom": -0.418, "band_gap_with_spin_orbit_eV": 0.0, "states_at_fermi_level_with_spin_orbit_per_eV_per_atom": 0.35, "dimensions_of_bonding": 2, "is_polar": false, "nearest_neighbours_Å": {"Ta–Te": 2.78}, "neighbours": {"Ta1": "6 Te (2 at 2.78, 2 at 2.88 and 2 at 2.89 Å) and 5 Ta (1 at 3.01, 2 at 3.09 and 2 at 3.52 Å) [TaTe₆ trigonal prism]", "Ta2": "5 Te (4 at 2.78 and 1 at 2.87 Å) and 6 Ta (2 at 3.02, 2 at 3.09 and 2 at 3.52 Å)", "Te1": "4 Ta (3 at 2.78 and 1 at 2.87 Å)", "Te2": "3 Ta at 2.78 Å", "Te3": "4 Ta (2 at 2.88 and 2 at 2.89 Å)"}, "lowest_mixture_of_other_formulas": [{"formula": "TaTe2", "space_group": "C2/m", "share_of_atoms": 0.765, "formation_energy_eV_per_atom": -0.428, "structure_is_from": "the Materials Project"}, {"formula": "Ta21Te13", "space_group": "P6mm", "share_of_atoms": 0.234, "formation_energy_eV_per_atom": -0.295, "structure_is_from": "the Materials Project"}], "energy_above_that_mixture_meV_per_atom": -20}, "measured": ["Measured at an unlisted temperature: a = 14.458 Å, b = 3.495 Å, c = 12.224 Å and β = 123.26° (Conrad and Harbrecht, Journal of Alloys and Compounds 187, 181, 1992; COD 1539830). The relaxed volume is 2.5% larger. In the measured cell, the relaxed fractional coordinates put every atom within 0.04 Å of its measured place.", "Measured: volume 25.83 Å³/atom (diffraction)."], "structure": {"cell": {"a": 14.673, "b": 3.518, "c": 12.294, "beta": 123.47}, "sites": [["Ta", "4i", 0.0835, 0, 0.1448], ["Ta", "4i", 0.2721, 0, 0.6117], ["Te", "4i", 0.0695, 0, 0.361], ["Te", "4i", 0.3104, 0, 0.2878], ["Te", "4i", 0.3968, 0, 0.0277]], "relaxed_in": "r²SCAN+rVV10", "before_relaxation": {"source": "a measured one from the Crystallography Open Database", "space_group": "C2/m", "cell": {"a": 14.458, "b": 3.495, "c": 12.224, "beta": 123.26}, "sites": [["Ta", "4i", 0.0831, 0, 0.1434], ["Ta", "4i", 0.2699, 0, 0.6109], ["Te", "4i", 0.0687, 0, 0.3613], ["Te", "4i", 0.3127, 0, 0.287], ["Te", "4i", 0.3948, 0, 0.0277]]}}, "notes_on_the_results": {"notes": ["DFT reaches this structure both by itself and after a learned potential has taken the relaxation's first steps. No distortion of lower symmetry was looked for, except any that an order of spins or orbitals brings, so the crystal may be unstable against one.", "Through its 6 Te, Ta1 shares a face with 1 Ta, edges with 6 Ta, and a corner with 1 Ta (Ta–Te–Ta 117°). Through its 5 Te, Ta2 shares edges with 6 Ta, and a corner with 1 Ta (Ta–Te–Ta 117°).", "The strongest bonds, judged by their lengths, form layers, and the shortest contact between those is Te–Te at 3.82 Å.", "Learned potentials relaxed some other structures of this formula and put them higher, and DFT didn't calculate them, so one may still be lower.", "No lower state came from starting with parallel spins."]}, "run_times": {"relaxation_and_ground_state": ["r²SCAN+rVV10 single point, 3 runs (10 atoms): from 6 s (120 k-points, light settings) to 19 s (48 k-points, spin-polarised) on 4 vCPUs (AMD EPYC), summing to 43 s.", "r²SCAN+rVV10 single point, 2 runs (10 atoms, 120 k-points, spin-polarised, light settings): 9 to 11 s each on 16 vCPUs (AMD EPYC).", "r²SCAN+rVV10 relaxation, 6 runs (10 atoms): from 9 s (81 k-points, 6 steps) to 54 s (144 k-points, spin-polarised, 10 steps) on 16 vCPUs (AMD EPYC), summing to 2.5 min.", "r²SCAN+rVV10 single point with band energies (10 atoms, 225 k-points, bands at 236 k-points): 15 s on 16 vCPUs (AMD EPYC).", "r²SCAN+rVV10 single point with density of states (10 atoms, 108 k-points, 864-point k-mesh for the density of states): 11 s on 16 vCPUs (AMD EPYC).", "r²SCAN+rVV10+SOC single point with density of states (10 atoms, 108 k-points, 864-point k-mesh for the density of states): 43 s on 16 vCPUs (AMD EPYC).", "Together these used 67 vCPU-minutes."]}}